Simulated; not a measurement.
{"formula": "KBeCl3", "space_group": "C2/m", "property": "relaxed structure and formation energy", "method": {"name": "r²SCAN+rVV10", "program": "dft"}, "notes": ["A learned potential took the relaxation's first steps, and DFT finished it. No distortion of lower symmetry was looked for, except any that an order of spins or orbitals brings, so the crystal may be unstable against one.", "The hull is built from a list of measured and predicted phases of these elements, in the same method. Most of those were relaxed by a learned potential and then loosely by DFT, which in a few left the potential's cell as it was.", "A label such as Cl1 counts that element's sites, in the structure's order.", "The formation energy is relative to bcc K, hcp Be and Cl₂ molecules.", "The gap of a halide in r²SCAN+rVV10 is typically 25 to 35% too narrow, by our tests."], "caution": "Some of these results are doubtful; see the notes after them.", "values": {"formation_energy_eV_per_atom": -1.991, "energy_above_hull_meV_per_atom": 0, "cohesive_energy_eV_per_atom": 3.74, "band_gap_eV": 6.51, "gap_is_direct": false, "least_direct_gap_eV": 6.61, "density_g_per_cm3": 2.19, "volume_Å3_per_atom": 23.42, "magnetic_order": "none", "dimensions_of_bonding": 3, "is_polar": false, "nearest_neighbours_Å": {"Be–Cl": 1.98, "K–Cl": 3.21}, "neighbours": {"K": "10 Cl at 3.21 to 3.68 Å", "Be": "4 Cl (2 at 1.98 and 2 at 2.08 Å) [BeCl₄ tetrahedron, angles 97 to 113°]", "Cl1": "2 Be at 2.08 Å (83° apart) and 2 K at 3.29 and 3.58 Å", "Cl2": "1 Be at 1.98 Å and 4 K at 3.21 to 3.68 Å"}, "shortest_distances_of_other_pairs_Å": {"Be–Be": 2.75, "K–Be": 3.81}, "lowest_mixture_of_other_formulas": [{"formula": "K2BeCl4", "space_group": "Pnma", "share_of_atoms": 0.7, "formation_energy_eV_per_atom": -2.112, "structure_is_from": "the Materials Project"}, {"formula": "BeCl2", "space_group": "I4_1/acd", "share_of_atoms": 0.3, "formation_energy_eV_per_atom": -1.707, "structure_is_from": "the Materials Project"}], "energy_above_that_mixture_meV_per_atom": 0}, "structure": {"cell": {"a": 10.739, "b": 8.68, "c": 5.028, "beta": 92.1}, "sites": [["K", "4i", 0.1809, 0, 0.7346], ["Be", "4g", 0, 0.3414, 0], ["Cl", "4i", 0.3988, 0, 0.2132], ["Cl", "8j", 0.1136, 0.2156, 0.23]], "relaxed_in": "r²SCAN+rVV10", "before_relaxation": {"source": "a calculated one from the Alexandria database", "space_group": "C2/m", "cell": {"a": 11.387, "b": 8.756, "c": 5.309, "beta": 95.73}, "sites": [["K", "4i", 0.1804, 0, 0.7482], ["Be", "4g", 0, 0.3425, 0], ["Cl", "4i", 0.4076, 0, 0.1981], ["Cl", "8j", 0.1125, 0.2167, 0.2235]]}}, "notes_on_the_results": {"notes": ["Through its 4 Cl, Be shares an edge with 1 Be. That count leaves out K.", "Learned potentials relaxed some other structures of this formula and put them higher, and DFT didn't calculate them, so one may still be lower.", "No moments survive from a start with parallel spins.", "The band gap is indirect, from a point near k = (0.08, 0.46, 0.45) to Γ. The least direct gap lies at Γ. Here k is in the reciprocal axes of the conventional cell."], "on_the_method": {"known_error": "On compounds with a large volume per atom in our tests, it missed measured formation enthalpies by 0.06 eV per atom and volumes by 1.7% on average. Its competing phases and elements may have used any of our builds. Put on one zero, their energies agreed within 0.13 meV per atom in nine of ten, but about one magnetic run in fifty ended in another state."}}, "run_times": {"relaxation_and_ground_state": ["The learned potential PET-MAD, first guess at the structure, which DFT may not use (10 atoms): 12 s on 4 vCPUs (AMD EPYC).", "r²SCAN+rVV10 single point (10 atoms, 48 k-points, spin-polarised): 13 s on 4 vCPUs (Intel Xeon).", "r²SCAN+rVV10 single point (10 atoms, 180 k-points): 10 s on 16 vCPUs (Intel Xeon).", "r²SCAN+rVV10 relaxation (10 atoms, 48 k-points, 6 steps): 10 s on 16 vCPUs (Intel Xeon).", "r²SCAN+rVV10 single point with band energies (10 atoms, 48 k-points, bands at 88 k-points): 9 s on 16 vCPUs (Intel Xeon).", "r²SCAN+rVV10 single point with band energies (10 atoms, 48 k-points, bands at 32 k-points): 14 s on 4 vCPUs (Intel Xeon).", "Together these used 10 vCPU-minutes."]}}